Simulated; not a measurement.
{"film": "amorphous In–Ga oxide (In:Ga = 2:1)", "defect": "one H in an oxygen vacancy", "method": "Plane-wave PAW DFT in VASP 6.6.1, with the potentials In_d, Ga_d_GW, Zn, O and H, at 450 eV, in a periodic amorphous cell of about 72 metal atoms, made self-consistent at the one k-point (¼, ¼, ¼). Each run begins with a rough one in PBEsol, which in a charged cell gives a BRMIX warning, as it starts from neutral atoms. Every run is a single point at a structure that r²SCAN relaxed in our DFT code, in a cell that a learned potential had quenched. A defect's structure is a minimum from a search about one site. It needn't be the lowest there, nor its charge the stable one. The cell has one defect for about 100 O, and a uniform background cancels any charge. Its O are matched to the perfect film's by the least movement, which also names any vacant site, and a distance from the defect is from the nearest of that site and its H. r²SCAN and LAK are meta-GGAs, and HSE06 is a screened hybrid. A quadrupole coupling, as NMR sees it, is C_Q = eQV_zz/h, where V_zz is the largest principal value in size of the electric field gradient at the nucleus, with the atoms at rest and no spin. η is that tensor's asymmetry, from 0 to 1, and near 1 the sign of C_Q means little. Q is 2.85783 for ²H, −25.58 for ¹⁷O, 772 for ¹¹⁵In, 107 for ⁷¹Ga and 122 for ⁶⁷Zn, in mb (Pyykkö, Mol. Phys. 116, 1328, 2018), the last good to 8%. The cores are frozen, so their polarisation is left out. The atoms described are any H, any hydroxyl's O, the nearest metal to any H on metal and, where electrons are trapped, the nearby metal or pair of metals whose spheres gain most s electrons in r²SCAN. Beside an H, those must also match the metals that hold the electrons in our DFT code. If that leaves no O or no metal, the most changed one is added, which is that within 4 Å whose 1s level the defect moves most, up or down. In, Ga and Zn count as bonded to O within 2.65, 2.35 and 2.5 Å, and to H within 2.45, 2.2 and 2.25, and H to O within 1.3.", "film's_making": "The film is modelled by 8 cubic, periodic and stoichiometric cells of 180 atoms, with no surface and no hydrogen of their own. A learned potential cooled each from a melt, at 10 K/ps from 1,900 to 700 K, at no pressure. r²SCAN relaxed the cells to zero pressure, though a cube keeps a shear stress of about 1 GPa, and aged them: it put a vacancy (neutral, and +2) or a proton at each O, or a hydride beside each metal atom, relaxed, undid that and relaxed again, and kept any form that was over 0.04 eV lower with no O–O or metal–metal bond. A wider search can still find lower ones. A sputtered or ALD film isn't made so, and its structure may differ.", "known_errors": "Against PySCF's r²SCAN with all electrons in 11 small molecules, the gradients at In, Ga and Zn were on average 10 to 12% too small with the usual potentials, and 2 to 4% with semicore ones, which free the next s and p shells. With either they were about 4% too small at O, and 3% too large at H. In four cells of amorphous InGaZnO₄, semicore potentials raised In's by 10%, Ga's by 9% and Zn's by 4%. No value here is corrected for that. In five defects' cells with the usual potentials, a cutoff of 600 eV or four k-points moved an element's in r²SCAN by under 1% on average. No larger cell was tried, and no second code has repeated a film.", "lab_check": "Against seven measured couplings of Zn, Ga and O in crystalline oxides and hydroxides, r²SCAN's median miss was 20%, which misses our bar of 15%, LAK's 20% and HSE06's 18%. r²SCAN's were 20 to 26% too small at three Ga, 43% at the one Zn, and up to 17% too large at three O. With semicore potentials, which we tried afterwards, its median miss was 18%. We found none at In or H, or in a film.", "series": "Quadrupole couplings: single H atoms in oxygen vacancies in amorphous In–Ga oxide (In:Ga = 2:1)", "cell": {"name": "cell 8, site 146", "atoms_with_no_defect": "In48 Ga24 O108", "side_Å": 13.11, "film's_density_g/cm³": 6.44}, "charge": "+1", "hydrogen_is": "H on metal", "metals_about_the_vacant_site_in_the_perfect_film": "In4", "atoms_within_4_Å_of_the_defect_or_described_below,_by_their_numbers_in_this_cell,_xyz_in_Å": "the vacant site: -0.33 0.14 -0.49; H 179: 0.00 0.00 0.00; In 37: -0.55 1.62 0.83; O 148: -0.22 -0.27 -2.43; In 9: -0.61 -1.88 0.82; In 30: 1.64 0.60 -1.65; O 158: -1.62 -0.15 1.78; In 41: -2.53 -0.18 -1.59; O 126: -2.31 1.71 -0.55; O 118: 1.49 2.13 -0.13; O 172: -1.65 -2.05 -1.04; O 111: 2.56 -0.56 -0.27; O 72: 0.79 1.05 2.56; O 159: 0.86 -1.61 2.35; In 47: 2.39 -0.06 1.78; O 160: 1.05 -2.91 -0.35; In 5: -0.05 -2.50 -2.46; O 97: 0.99 2.25 -2.81; In 36: -0.44 1.20 -3.94; O 169: -0.86 3.74 -0.18; Ga 57: 2.80 -2.37 -0.07; In 26: -0.42 -0.45 3.68; O 163: -2.18 2.14 -3.13; Ga 54: -2.01 3.41 -1.73; O 85: -4.23 -0.21 -0.15", "about_this_form": ["The film doesn't go back once this defect is undone, so its changes include a lasting rearrangement."], "nuclei": [{"nucleus": "²H of atom 179", "is": "an H on metal", "neighbours_(and_how_many_O_each_metal_has)": "In at 1.91 Å (6 O), In at 2.14 Å (5 O), In at 2.40 Å (5 O); nearest O at 2.41 and 2.45 Å", "C_Q_MHz": {"r²SCAN": 0.031, "LAK": 0.032, "HSE06": 0.032}, "η": {"r²SCAN": 0.86, "LAK": 0.85, "HSE06": 0.83}}, {"nucleus": "¹⁷O of atom 85", "is": "the most changed O within 4 Å", "neighbours_(and_how_many_O_each_metal_has)": "Ga at 1.88 Å (4 O), In at 2.22 Å (5 O), In at 2.26 Å (5 O)", "from_the_defect_Å": 3.93, "in_the_perfect_film": "Ga at 1.91 Å (4 O), In at 2.27 Å (6 O), In at 2.27 Å (5 O), In at 2.63 Å (5 O)", "moved_from_there_Å": 0.28, "in_the_perfect_film_in_r²SCAN": {"C_Q_MHz": 3.57, "η": 0.54}, "C_Q_MHz": {"r²SCAN": 4.85, "LAK": 4.53, "HSE06": 5.08}, "η": {"r²SCAN": 0.53, "LAK": 0.53, "HSE06": 0.52}}, {"nucleus": "¹¹⁵In of atom 37", "is": "the nearest metal to an H on metal", "neighbours": "O at 2.24, 2.24, 2.26, 2.28, 2.31 and 2.36 Å; H at 1.91 Å; nearest metal Ga at 3.33 Å", "from_the_defect_Å": 1.91, "in_the_perfect_film": "O at 2.07, 2.19, 2.25, 2.26, 2.31, 2.37 and 2.47 Å; nearest metal In at 3.29 Å", "moved_from_there_Å": 0.08, "in_the_perfect_film_in_r²SCAN": {"C_Q_MHz": -248, "η": 0.91}, "C_Q_MHz": {"r²SCAN": -123, "LAK": -125, "HSE06": -129}, "η": {"r²SCAN": 0.91, "LAK": 0.88, "HSE06": 0.91}}], "other_atoms_within_4_Å": {"columns": "the atom (and its neighbours), its distance from the defect in Å, C_Q in MHz in the perfect film in r²SCAN, the same here in r²SCAN, LAK and HSE06, and η here in r²SCAN", "rows": ["O 148 (In4, was In3Ga) 1.98 3.30 3.08 2.94 3.26 0.61", "In 9 (5 O and 1 H, was 6 O) 2.14 215 -166 -165 -175 0.79", "In 30 (5 O and 1 H, was 6 O) 2.33 -241 -282 -281 -295 0.44", "O 158 (In4) 2.41 -1.71 2.21 2.06 2.31 0.22", "In 41 (5 O, was 6 O) 2.48 -250 -221 -219 -233 0.35", "O 126 (In3Ga) 2.53 -2.43 -2.26 -2.21 -2.32 0.45", "O 118 (In3Ga) 2.60 -2.61 -2.62 -2.53 -2.67 0.89", "O 172 (In4) 2.62 -1.98 1.92 1.84 1.96 0.60", "O 111 (In2Ga) 2.63 3.57 4.48 4.15 4.70 0.42", "O 72 (In4) 2.88 1.00 -1.38 -1.33 -1.44 0.30", "O 159 (In4) 2.97 -3.70 -3.43 -3.22 -3.57 0.68", "In 47 (6 O) 2.98 170 191 189 199 0.71", "O 160 (In3Ga) 3.12 -2.61 -2.20 -2.10 -2.27 0.94", "In 5 (6 O, was 5 O) 3.30 272 -222 -219 -234 0.59", "O 97 (In4) 3.40 1.91 1.82 1.61 2.02 0.49", "In 36 (6 O) 3.61 247 -157 -156 -164 0.75", "O 169 (In3Ga) 3.65 -2.51 -2.51 -2.42 -2.59 0.35", "Ga 57 (4 O) 3.67 16.1 13.4 13.5 13.9 0.43", "In 26 (6 O) 3.73 -214 134 133 143 0.16", "O 163 (In2Ga, was In3Ga) 3.79 4.65 5.27 5.01 5.46 0.18", "Ga 54 (5 O) 3.88 -10.4 -9.4 -9.5 -9.8 0.56"]}, "run_times": ["r²SCAN ground state, with core levels and field gradients, in VASP, 2 runs (180 atoms): 439 to 670 s each on 16 vCPUs (AMD EPYC, Intel Xeon).", "LAK ground state, with core levels and field gradients, in VASP (180 atoms): 821 s on 16 vCPUs (AMD EPYC).", "HSE06 ground state, with core levels and field gradients, in VASP (180 atoms): 2,324 s on 16 vCPUs (Intel Xeon)."]}